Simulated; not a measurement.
{"material": "amorphous SiO₂/largely crystalline HfO₂ with an oxide layer of 50% Ge and 50% Li, at 3.6×10¹⁴ cations/cm²", "family": "thinner and thicker dipole layers between amorphous silica and largely crystalline hafnia", "design": {"dopant": "Li", "codopant": "Ge", "share": 50, "cations": 4}, "added_cations_1e14_per_cm2": {"Ge": 1.81, "Li": 1.81}, "method": "Learned potentials made this structure. NEP89 quenched the two films, and PET-MAD relaxed them, and then, with every mass set to 25 u, melted the middle of the stack at 5000 K, held it at 3200 K for 4.5 ps, cooled it to 1400 K in 9 ps and then to 100 K, and relaxed it. r²SCAN at 500 eV (PAW, Γ point, dipole correction) then relaxed it for up to 12 steps, towards 0.12 eV/Å. Atoms tagged 0 stayed where the potentials put them, and those tagged 2 moved as one body. The undoped stacks' and crystalline oxides' values were calculated beforehand in the DFT code, with the same PAW files. A threshold shift is the vacuum step of a blank, which is the same stack with a layer of HfO₂, less this stack's. The blank's layer has as many cations as this one. What HSE06 adds to the blank is taken from a blank with eight. No cell was tested for whether bonds still join the silica to the hafnia.", "check_against_measurements": "At this dose the method failed its check. With La, Al and Y, mean shifts from the blank were 0.165 V off, where predicting no shift gives 0.166, though the three came out in the measured order. From the stack with no layer, which wasn't the check's zero, they were 0.05 V off. The measured values were interpolated or scaled from other doses, and the other elements and quantities are unchecked at this one. No measured shift was compared for Ge. No measured shift was compared for Li.", "limits": "There is no silicon channel, gate metal or fixed charge, and the layer was put at the interface by hand. The potentials have no explicit long-range electrostatics. PET-MAD's energies favour large dipoles more than r²SCAN's do, so it probably exaggerates differences between layers. The slab's free faces can set its gap. The melt's height is fixed by an assumed volume for each oxide, which the added thickness mostly repeats.", "note": "This is one small glass. Its step scatters from glass to glass by 0.6 to 1.2 V, depending on the layer, so only the mean of many is a prediction. A state's shares are as the DFT code divides it among the atoms, and another division would give other shares.", "zero_of_the_shifts": "The blank only adds HfO₂ to HfO₂, which should shift nothing, yet its vacuum step lies 0.21 ± 0.05 V from that of the stack with no layer, for an unknown cause. So the zero of these shifts is unsure by about that much, and those from the blank were mostly more negative than the measured ones.", "threshold_shift_of_all_cells_V": {"mean": -0.476, "standard_error": 0.076, "cells": 126, "mean_from_the_stack_with_no_layer": -0.257}, "r2SCAN": {"vacuum_step_hafnia_less_silica_eV": 0.553, "slab_gap_eV": 3.154, "highest_filled_state_shares": {"O": 0.95, "Si": 0.0, "Hf": 0.05, "Ge": 0.0, "Li": 0.0}, "lowest_empty_state_shares": {"O": 0.58, "Si": 0.39, "Hf": 0.0, "Ge": 0.0, "Li": 0.02}, "threshold_shift_V": -1.512, "largest_force_left_eV_per_angstrom": 0.06, "dopants": {"Ge": {"effective_coordination_number": 3.93, "oxygen_bond_angstrom": 1.751, "share_of_its_oxygens_on_Si": 0.62, "share_of_its_oxygens_on_Hf": 0.5}, "Li": {"effective_coordination_number": 2.99, "oxygen_bond_angstrom": 2.053, "share_of_its_oxygens_on_Si": 0.83, "share_of_its_oxygens_on_Hf": 0.5}}, "Si_O_Si_bridges": 44, "oxygens_on_one_Si": 8, "O_O_bonds": 0}, "structure_from_the_learned_potentials": {"cell_angstrom": [10.5, 10.5, 27.0], "elements": "O O O Si O O Si Si O O O O O O Si O O Si Si O O O Si O O Si Si Si Si O O O Si Si O O O O O O O O O Si O Si O O O O O O Si Si Si O Si O Si O Si O O Si O Si Si O O O O O O O Hf O O O Hf O O O Hf O O O O Hf Hf Hf O Hf Hf Hf O Hf Hf O Hf O Hf Hf O O O Hf Hf O O O O O Hf O O O Hf O O O Hf Hf O Hf O Hf Hf O O O O O O O O O Hf O O O O O O O Ge O O Li O O O Ge Li", "tags": "001010111011001110000110000011110101011110001100110011000111111100001100212122211211121222112121112111212212211112122212222121111112221122221212111111111", "positions_angstrom": [[1.993, 1.491, 8.659], [4.124, 2.274, 7.262], [0.574, 9.736, 12.164], [9.264, 4.665, 5.738], [6.728, 8.788, 12.225], [5.684, 2.677, 5.231], [6.322, 10.336, 8.688], [3.677, 3.961, 11.04], [9.371, 0.244, 10.631], [8.797, 4.752, 7.292], [6.942, 6.745, 10.719], [0.976, 5.841, 9.577], [2.145, 7.383, 7.722], [10.11, 0.345, 8.414], [6.336, 5.261, 10.602], [9.077, 8.221, 11.105], [3.559, 3.309, 9.568], [0.971, 0.713, 7.652], [4.201, 2.12, 5.656], [4.209, 0.537, 5.294], [8.827, 8.846, 5.747], [4.158, 2.868, 12.131], [8.882, 1.144, 9.36], [0.707, 1.694, 6.369], [6.186, 9.282, 5.727], [2.077, 8.446, 6.489], [9.853, 7.606, 6.057], [4.667, 9.713, 6.115], [5.011, 1.741, 13.014], [0.156, 8.518, 14.501], [6.623, 2.997, 16.233], [6.82, 4.644, 9.159], [0.854, 7.152, 8.687], [6.821, 3.995, 13.389], [7.365, 2.613, 7.361], [6.358, 6.502, 16.513], [4.688, 10.034, 7.703], [7.152, 0.995, 9.483], [10.188, 5.352, 11.784], [0.68, 8.545, 9.69], [4.395, 1.372, 14.426], [10.065, 7.369, 7.684], [2.804, 2.816, 5.083], [7.881, 3.848, 8.279], [5.685, 9.421, 9.862], [5.445, 9.445, 11.527], [1.689, 9.894, 7.094], [1.978, 3.761, 7.36], [6.896, 4.419, 11.826], [4.722, 5.191, 10.742], [3.549, 8.567, 5.814], [7.71, 10.076, 7.751], [1.035, 9.621, 13.749], [1.149, 5.693, 11.218], [2.926, 2.761, 8.229], [8.186, 3.61, 5.065], [1.425, 3.113, 5.975], [4.053, 8.554, 11.472], [7.789, 7.608, 11.836], [8.251, 6.76, 13.129], [2.991, 7.802, 12.521], [8.311, 4.184, 13.924], [5.179, 0.437, 12.027], [10.23, 9.325, 10.852], [9.304, 6.249, 5.321], [7.235, 2.443, 5.739], [7.643, 9.903, 6.14], [7.726, 0.898, 5.448], [8.916, 2.8, 9.204], [2.226, 4.515, 11.475], [0.268, 4.088, 5.404], [0.856, 7.983, 5.506], [8.323, 4.77, 21.883], [6.973, 8.384, 18.028], [1.779, 3.017, 21.507], [9.198, 6.475, 16.285], [8.321, 1.271, 21.878], [0.307, 10.018, 20.122], [9.694, 8.268, 20.408], [4.189, 1.294, 18.262], [9.39, 2.952, 16.253], [0.305, 3.02, 20.12], [5.578, 8.502, 16.538], [9.596, 10.046, 16.398], [1.661, 4.715, 18.016], [3.03, 10.025, 19.924], [5.394, 8.012, 14.57], [1.779, 10.018, 21.509], [1.78, 6.517, 21.503], [7.03, 6.518, 21.511], [4.104, 3.045, 16.383], [2.713, 2.985, 17.777], [4.446, 8.27, 20.405], [2.912, 9.994, 17.877], [3.074, 8.27, 21.875], [8.102, 10.097, 17.794], [7.946, 6.511, 17.85], [3.687, 6.468, 13.117], [7.026, 3.017, 21.508], [3.92, 6.034, 15.986], [8.055, 2.981, 17.795], [0.167, 4.73, 16.468], [0.631, 1.269, 21.935], [2.542, 8.942, 13.561], [3.074, 4.767, 21.873], [9.693, 1.268, 20.408], [0.107, 1.342, 16.37], [5.882, 8.272, 21.935], [5.555, 3.017, 20.117], [4.15, 10.033, 16.357], [9.467, 1.318, 18.256], [1.662, 1.082, 17.665], [5.391, 1.309, 16.486], [3.032, 6.52, 19.919], [1.408, 3.024, 16.114], [5.558, 6.52, 20.121], [4.441, 1.267, 20.408], [0.632, 4.771, 21.933], [9.435, 4.744, 18.223], [8.281, 10.018, 19.924], [7.029, 10.018, 21.507], [9.691, 4.769, 20.408], [8.324, 8.268, 21.881], [5.487, 4.632, 16.71], [0.633, 8.266, 21.934], [2.761, 6.47, 17.725], [10.477, 8.061, 16.442], [6.703, 10.142, 16.175], [4.178, 8.147, 18.175], [1.648, 8.506, 17.61], [6.911, 4.684, 18.148], [8.28, 6.518, 19.925], [0.308, 6.518, 20.113], [5.881, 4.768, 21.932], [6.896, 1.274, 18.03], [1.279, 6.476, 16.381], [4.444, 4.768, 20.403], [5.88, 1.268, 21.934], [3.027, 3.014, 19.92], [3.072, 1.27, 21.883], [4.168, 4.831, 18.277], [8.277, 3.022, 19.923], [9.432, 8.212, 18.274], [5.56, 10.019, 20.115], [9.431, 5.437, 13.396], [6.447, 2.432, 13.33], [5.711, 4.89, 14.289], [2.591, 1.968, 14.77], [1.075, 0.525, 14.606], [0.219, 5.151, 14.455], [1.759, 7.122, 11.707], [4.763, 6.429, 14.467], [3.767, 8.993, 9.346]]}, "structure_after_r2SCAN": {"cell_angstrom": [10.5, 10.5, 27.0], "elements": "O O O Si O O Si Si O O O O O O Si O O Si Si O O O Si O O Si Si Si Si O O O Si Si O O O O O O O O O Si O Si O O O O O O Si Si Si O Si O Si O Si O O Si O Si Si O O O O O O O Hf O O O Hf O O O Hf O O O O Hf Hf Hf O Hf Hf Hf O Hf Hf O Hf O Hf Hf O O O Hf Hf O O O O O Hf O O O Hf O O O Hf Hf O Hf O Hf Hf O O O O O O O O O Hf O O O O O O O Ge O O Li O O O Ge Li", "tags": "001010111011001110000110000011110101011110001100110011000111111100001100212122211211121222112121112111212212211112122212222121111112221122221212111111111", "positions_angstrom": [[1.993, 1.491, 8.659], [4.124, 2.274, 7.262], [0.643, 9.647, 12.124], [9.264, 4.665, 5.738], [6.864, 8.715, 12.226], [5.684, 2.677, 5.231], [6.336, 10.293, 8.691], [3.74, 3.844, 11.04], [9.364, 0.168, 10.624], [8.797, 4.752, 7.292], [7.001, 6.634, 10.806], [0.983, 5.794, 9.507], [2.145, 7.383, 7.722], [10.11, 0.345, 8.414], [6.402, 5.16, 10.611], [9.147, 8.113, 11.108], [3.646, 3.281, 9.528], [0.971, 0.713, 7.652], [4.201, 2.12, 5.656], [4.209, 0.537, 5.294], [8.827, 8.846, 5.747], [4.22, 2.691, 12.067], [8.873, 1.113, 9.382], [0.707, 1.694, 6.369], [6.186, 9.282, 5.727], [2.077, 8.446, 6.489], [9.853, 7.606, 6.057], [4.667, 9.713, 6.115], [5.12, 1.527, 12.869], [0.426, 8.187, 14.358], [6.851, 2.642, 16.076], [6.806, 4.676, 9.096], [0.854, 7.152, 8.687], [6.98, 3.724, 13.227], [7.365, 2.613, 7.361], [6.595, 6.132, 16.35], [4.688, 10.034, 7.703], [7.139, 0.956, 9.504], [10.254, 5.282, 11.722], [0.691, 8.521, 9.666], [4.589, 1.089, 14.286], [10.065, 7.369, 7.684], [2.804, 2.816, 5.083], [7.881, 3.848, 8.279], [5.824, 9.228, 9.787], [5.57, 9.251, 11.456], [1.689, 9.894, 7.094], [1.978, 3.761, 7.36], [7.066, 4.194, 11.673], [4.801, 5.077, 10.817], [3.549, 8.567, 5.814], [7.71, 10.076, 7.751], [1.213, 9.382, 13.648], [1.211, 5.584, 11.138], [2.926, 2.761, 8.229], [8.186, 3.61, 5.065], [1.425, 3.113, 5.975], [4.258, 8.252, 11.376], [7.896, 7.487, 11.893], [8.386, 6.614, 13.155], [3.152, 7.573, 12.43], [8.446, 3.966, 13.793], [5.19, 0.254, 11.829], [10.25, 9.261, 10.848], [9.304, 6.249, 5.321], [7.235, 2.443, 5.739], [7.643, 9.903, 6.14], [7.726, 0.898, 5.448], [8.892, 2.775, 9.215], [2.262, 4.381, 11.393], [0.268, 4.088, 5.404], [0.856, 7.983, 5.506], [8.572, 4.394, 21.74], [7.208, 8.01, 17.883], [2.028, 2.642, 21.364], [9.418, 6.134, 16.117], [8.57, 0.895, 21.736], [0.557, 9.643, 19.979], [9.943, 7.892, 20.265], [4.44, 0.918, 18.12], [9.614, 2.597, 16.109], [0.555, 2.644, 19.977], [5.818, 8.138, 16.397], [9.837, 9.686, 16.265], [1.894, 4.354, 17.89], [3.28, 9.65, 19.781], [5.573, 7.646, 14.423], [2.029, 9.643, 21.366], [2.029, 6.141, 21.36], [7.28, 6.142, 21.368], [4.334, 2.681, 16.262], [2.955, 2.627, 17.658], [4.695, 7.894, 20.263], [3.166, 9.631, 17.737], [3.323, 7.894, 21.732], [8.342, 9.723, 17.652], [8.183, 6.142, 17.702], [3.715, 6.211, 13.088], [7.276, 2.642, 21.365], [4.119, 5.659, 15.873], [8.284, 2.621, 17.652], [0.405, 4.368, 16.343], [0.88, 0.893, 21.792], [2.736, 8.795, 13.376], [3.323, 4.392, 21.731], [9.943, 0.893, 20.265], [0.337, 0.996, 16.277], [6.132, 7.896, 21.793], [5.805, 2.641, 19.975], [4.399, 9.679, 16.201], [9.7, 0.956, 18.116], [1.915, 0.718, 17.536], [5.635, 0.944, 16.362], [3.281, 6.144, 19.777], [1.64, 2.678, 15.997], [5.807, 6.144, 19.978], [4.69, 0.892, 20.265], [0.882, 4.395, 21.79], [9.668, 4.394, 18.066], [8.531, 9.643, 19.782], [7.278, 9.643, 21.365], [9.941, 4.393, 20.265], [8.573, 7.893, 21.738], [5.715, 4.272, 16.581], [0.882, 7.89, 21.791], [2.98, 6.108, 17.611], [10.718, 7.709, 16.31], [6.95, 9.77, 16.03], [4.423, 7.787, 18.021], [1.891, 8.158, 17.457], [7.141, 4.319, 18.007], [8.529, 6.143, 19.782], [0.557, 6.142, 19.971], [6.131, 4.392, 21.79], [7.134, 0.91, 17.878], [1.503, 6.116, 16.26], [4.694, 4.392, 20.261], [6.129, 0.892, 21.791], [3.276, 2.638, 19.778], [3.322, 0.894, 21.74], [4.402, 4.463, 18.139], [8.527, 2.646, 19.781], [9.675, 7.838, 18.123], [5.809, 9.644, 19.972], [9.564, 5.263, 13.374], [6.598, 2.167, 13.087], [5.826, 4.558, 14.1], [2.798, 1.671, 14.691], [1.287, 0.247, 14.531], [0.401, 4.824, 14.318], [1.903, 6.993, 11.571], [4.895, 6.086, 14.349], [3.955, 8.645, 9.346]]}, "run_times": ["melt and quench of 2 cells with the learned potential PET-MAD, 64 runs (153 atoms): 1,897 to 5,195 s each on 4 vCPUs (AMD EPYC, Intel Xeon).", "r²SCAN relaxation, 127 runs (153 atoms): 91 to 842 s each on 16 vCPUs (AMD EPYC, Intel Xeon).", "HSE06 single point, 4 runs (153 atoms): 380 to 517 s each on 16 vCPUs (AMD EPYC)."]}